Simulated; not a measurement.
{"formula": "C10H10N2O", "space_group": "P-1", "property": "orbital make-up of the electronic states", "method": {"name": "r²SCAN+rVV10, with Löwdin's projections of the states", "program": "our DFT code", "known_error": "In our tests on 61 crystals, our DFT code and VASP agreed within 0.05 eV on a centre and 1 point on a share nine times in ten, but another choice of orbitals often changes a share by 10 to 60% of itself, and typically moves a centre by 0.1 eV, or by 0.3 for an early metal's d and 0.7 for a metal's p."}, "notes": ["Our DFT code projects the states on free atoms' orbitals, made orthogonal by Löwdin's method, and our own script averages over energy, so counts and shares are approximate.", "A shell's centre is the mean energy of the middle 80% of its filled states, over all its element's atoms, and its marks are the means around their 10% and 90% points. Its count includes its share of the bonds, so a formally empty shell has one too.", "Energies are from the valence-band top, and states are counted down to −12 eV. A shell may have gaps between its marks, so its centre is a mean and needn't be a level. Weight in a distant band can pull a mark far out, and the centre too.", "The shares of the highest filled and the lowest empty state are means over any states that are degenerate with them. Those within 0.3 eV can differ, since a flatter band nearby can outweigh that state.", "The rest of the states lies in shells that aren't named, such as most elements' outer s, or in no orbital, as between the atoms.", "The remaining notes are on the crystal's structure and ground state.", "In a crystal of molecules, the gap in r²SCAN+rVV10 was typically 35 to 45% narrower than by G₀W₀ in our tests."], "caution": "Some of these results are doubtful; see the notes after them.", "structure": {"cell": {"a": 5.603, "b": 7.489, "c": 10.144, "alpha": 107.26, "beta": 101.13, "gamma": 95.28}, "sites": [["C", "2i", -0.0079, 0.4323, 0.3021], ["C", "2i", 0.0358, 0.2986, 0.0604], ["C", "2i", 0.0641, 0.8243, 0.0874], ["C", "2i", 0.1, 0.6898, 0.8359], ["C", "2i", 0.2223, 0.5437, 0.3395], ["C", "2i", 0.2318, 0.0447, 0.3755], ["C", "2i", 0.2675, 0.4126, 0.0998], ["C", "2i", 0.3208, 0.9321, 0.1286], ["C", "2i", 0.3601, 0.5329, 0.2374], ["C", "2i", 0.3931, 0.0726, 0.2796], ["H", "2i", 0.0978, 0.0931, 0.6198], ["H", "2i", 0.1188, 0.5588, 0.6203], ["H", "2i", 0.2804, 0.7745, 0.8625], ["H", "2i", 0.2967, 0.6402, 0.4462], ["H", "2i", 0.3876, 0.2179, 0.2787], ["H", "2i", 0.3719, 0.4057, 0.0196], ["H", "2i", 0.3377, 1.0078, 0.0529], ["H", "2i", 0.4191, 0.9307, 0.6676], ["H", "2i", 0.4493, 0.83, 0.1144], ["H", "2i", 0.4602, 0.3804, 0.7338], ["O", "2i", 0.289, 0.1294, 0.5047], ["N", "2i", 0.0142, 0.9283, 0.3151], ["N", "2i", 0.075, 0.175, 0.8251]], "relaxed_in": "r²SCAN+rVV10", "starting_structure": "a measured one from the Crystallography Open Database"}, "values": {"filled_shells": {"C 2p": {"electrons_per_atom": 2.7, "centre_eV": -4.86, "lower_mark_eV": -9.0, "upper_mark_eV": -1.3}, "H 1s": {"electrons_per_atom": 0.7, "centre_eV": -5.65, "lower_mark_eV": -9.6, "upper_mark_eV": -2.9}, "O 2p": {"electrons_per_atom": 4.6, "centre_eV": -3.39, "lower_mark_eV": -6.9, "upper_mark_eV": -0.5}, "N 2p": {"electrons_per_atom": 3.5, "centre_eV": -5.03, "lower_mark_eV": -10.8, "upper_mark_eV": -0.4}}, "shares_within_0.3_eV_of_the_valence_band_top_percent": {"C 2p": 47, "N 2p": 38, "O 2p": 12, "H 1s": 2, "the rest": 1}, "shares_within_0.3_eV_of_the_conduction_band_bottom_percent": {"C 2p": 64, "N 2p": 20, "O 2p": 7, "H 1s": 4, "the rest": 4}, "shares_of_the_highest_filled_state_percent": {"C 2p": 43, "N 2p": 41, "O 2p": 13, "H 1s": 2, "the rest": 1}, "shares_of_the_lowest_empty_state_percent": {"C 2p": 63, "N 2p": 20, "O 2p": 7, "H 1s": 6, "the rest": 4}}, "ground_state": {"method": "r²SCAN+rVV10", "program": "our DFT code", "energy_above_hull_meV_per_atom": 200, "magnetic_order": "none"}, "notes_on_the_results": {"notes": ["What a shell has below the lowest energy that is counted, as in the 2s bands of N, O and F, is left out, so its count can be short. That limit may run through a band here, so the marks and centres of N 2p may depend on it.", "The remaining notes are on the crystal's structure and ground state.", "Its volume ends 8% smaller and its cell's b ends 8% shorter than in the measured structure from which it began. The calculation leaves out thermal and zero-point expansion."]}, "run_times": {"this_property": ["Our DFT code, r²SCAN+rVV10 single point with density of states (46 atoms, 60 k-points, 480-point k-mesh for the density of states): 50 s on 16 vCPUs (AMD EPYC)."]}}